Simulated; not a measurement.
{"formula": "RaTlBi", "space_group": "P3m1", "property": "relaxed structure and formation energy", "method": {"name": "r²SCAN+rVV10", "program": "our DFT code", "known_error": "On compounds with a large volume per atom in our tests, it missed measured formation enthalpies by 0.06 eV per atom and volumes by 1.7% on average."}, "notes": ["A learned potential took the relaxation's first steps, and DFT finished it. No distortion of lower symmetry was looked for, except any that an order of spins or orbitals brings, so the crystal may be unstable against one.", "The values with spin–orbit coupling rest on a further run, with no atom moved. All the others leave it out. In our tests on six compounds, our DFT code and VASP differed by 0.01 eV per atom on average in the coupling's effect on the formation energy.", "The hull is built from a list of measured and predicted phases of these elements, in the same method. Most of those were relaxed by a learned potential and then loosely by DFT, which in a few left the potential's cell as it was.", "Without spin–orbit coupling, which lowers free atoms of Tl, Pb, Bi and Po, the cohesive energy is too high.", "The formation energy is relative to bcc Ra, hcp Tl and rhombohedral Bi.", "Our list of phases has no other structure of this formula, so none was compared.", "Nearly all the compounds of Ra from which the hull is built are copies of like elements' compounds, so a missing competing phase is likelier than usual.", "Radium has no stable isotope, so this crystal is radioactive.", "Its two gaps alone don't show whether spin–orbit coupling has inverted the bands.", "Without spin–orbit coupling, the gap in r²SCAN+rVV10 of a compound of Pb, Bi or Po can be far wider than the real one, as it is in PbTe and Bi₂Te₃.", "With spin–orbit coupling a gap in r²SCAN+rVV10 is usually too narrow, unless the bands are inverted, so it needn't be nearer the real one than the gap without."], "values": {"formation_energy_eV_per_atom": -0.684, "energy_above_hull_meV_per_atom": 0, "cohesive_energy_eV_per_atom": 2.88, "band_gap_eV": 0.78, "gap_is_direct": false, "least_direct_gap_eV": 0.92, "density_g_per_cm3": 8.89, "volume_Å3_per_atom": 39.81, "magnetic_order": "none", "formation_energy_with_spin_orbit_eV_per_atom": -0.696, "band_gap_with_spin_orbit_eV": 0.18, "least_direct_gap_with_spin_orbit_eV": 0.29, "dimensions_of_bonding": 3, "is_polar": true, "nearest_neighbours_Å": {"Tl–Bi": 3.18, "Ra–Tl": 3.54}, "neighbours": {"Ra": "3 Tl at 3.54 Å and 3 Bi at 3.62 Å", "Tl": "3 Bi at 3.18 Å and 3 Ra at 3.54 Å", "Bi": "3 Tl at 3.18 Å and 3 Ra at 3.62 Å"}, "lowest_mixture_of_other_formulas": [{"formula": "Ra3Tl4Bi4", "space_group": "Immm", "share_of_atoms": 0.458, "formation_energy_eV_per_atom": -0.588, "structure_is_by_analogy": true}, {"formula": "Ra5Bi4", "space_group": "Cmce", "share_of_atoms": 0.375, "formation_energy_eV_per_atom": -1.057, "structure_is_by_analogy": true}, {"formula": "Tl", "share_of_atoms": 0.167}], "energy_above_that_mixture_meV_per_atom": -18}, "structure": {"cell": {"a": 5.065, "c": 5.377}, "sites": [["Ra", "1a", 0, 0, 0], ["Tl", "1b", "1/3", "2/3", 0.3718], ["Bi", "1c", "2/3", "1/3", 0.602]], "relaxed_in": "r²SCAN+rVV10", "before_relaxation": {"source": "a guess, made by putting other elements into another crystal's structure, with its cell estimated from like compounds, by learned potentials and a fit to DFT's volumes", "space_group": "P3m1", "cell": {"a": 5.165, "c": 5.291}, "sites": [["Ra", "1a", 0, 0, 0], ["Tl", "1b", "1/3", "2/3", 0.372], ["Bi", "1c", "2/3", "1/3", 0.5845]]}}, "notes_on_the_results": {"notes": ["The relaxed crystal is itself among the listed phases, one built by analogy with a form of BaTlBi.", "No moments survive from a start with parallel spins.", "The band gap is indirect, from a point near k = (0.21, 0.04, 0.19) to a point near k = (0.09, 0.09, 0.5). The least direct gap lies at a point near k = (0.22, 0.01, 0.2). Here k is in the reciprocal axes of the conventional cell."]}, "run_times": {"relaxation_and_ground_state": ["The learned potential PET-MAD, first guess at the structure, which DFT may not use (3 atoms): 15 s on 4 vCPUs (Intel Xeon).", "Our DFT code, r²SCAN+rVV10 single point, 2 runs (3 atoms, 5×5×5 k-mesh): 13 s and 27 s (spin-polarised) on 4 vCPUs (Intel Xeon).", "Our DFT code, r²SCAN+rVV10 relaxation, 2 runs (3 atoms, 6 steps): 61 s (180 k-points) and 1.9 min (448 k-points) on 4 vCPUs (Intel Xeon).", "Our DFT code, r²SCAN+rVV10 single point with band energies, 4 runs (3 atoms, 180 k-points): from 13 s (bands at 12 k-points) to 23 s (bands at 122 k-points) on 4 vCPUs (Intel Xeon), summing to 69 s.", "Our DFT code, r²SCAN+rVV10+SOC single point with band energies (3 atoms, 5×5×5 k-mesh, bands at 12 k-points): 44 s on 4 vCPUs (Intel Xeon).", "Our DFT code, r²SCAN+rVV10+SOC single point with band energies (3 atoms, 5×5×5 k-mesh, with a search for the band edges over many further k-points): 1.7 min on 16 vCPUs (Intel Xeon).", "Together these used 50 vCPU-minutes."]}}